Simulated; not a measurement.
{"formula": "BaFeTeO6", "space_group": "C2", "property": "surface energy and band edges", "of": {"face": "(1 1 1)", "terminations": ["2 O, with Fe at 0.48 Å beneath it as cut", "O, with O at 0.11 Å and Te at 0.53 Å beneath it as cut"]}, "method": {"name": "r²SCAN on a slab, with HSE06 for the band edges that are marked so", "program": "dft", "known_error": "We haven't tested such a face's values against measurement."}, "notes": ["The slab was started in the crystal's magnetic order, and no other was tried at the face.", "The moments are sizes, for each element's outermost atoms, however deep those lie. Each is within a sphere whose radius is about 0.4 of its atom's shortest bond, so a change in that bond at the face changes the value by that alone.", "The cut breaks 5.3 Ba–O (2.71 Å), 2.6 Fe–O (1.88 Å) and 2.6 Te–O (1.89 Å) bonds per nm², for the two new faces together.", "The slab's two sides differ, so its energy and stress are their means, and any pair of numbers is in the order of the terminations.", "The slab's atoms weren't shaken in DFT, so any distortion that orders the orbitals at the face may have been missed. In our tests with a U on six faces whose ions have a choice of orbitals, shaking lowered two surface energies, by 12 and 23%.", "The slab is bare and stoichiometric. A learned potential (PET-OMat) chose its cut and starting positions, from which r²SCAN relaxed it, with its middle held. A reconstruction may have been missed.", "The values leave out spin–orbit coupling.", "The remaining notes are on the crystal's structure and ground state.", "r²SCAN can choose the wrong magnetic order, or give one to a crystal that really has none."], "caution": "Some of these results are doubtful; see the notes after them.", "values": {"mean_surface_energy_J_per_m2": 0.71, "ionisation_energy_eV": null, "electron_affinity_eV": null, "mean_tensile_surface_stress_averaged_over_directions_N_per_m": 0.9, "outer_atoms_move_out_from_slab_middle_A": [{"O": {"least": -0.18, "greatest": -0.07}}, {"O": {"least": 0.01, "greatest": 0.13}}], "moment_within_spheres_of_topmost_atoms_μB": [{"Fe": {"least": 2.06, "greatest": 2.79}}, {"Fe": {"least": 3.05, "greatest": 3.87}}], "their_moment_within_spheres_in_the_crystal_μB": [{"Fe": 3.12}, {"Fe": 3.12}]}, "structure": {"cell": {"a": 5.286, "b": 8.738, "c": 5.794, "beta": 91.95}, "sites": [["Ba", "2a", 0, 0, 0], ["Fe", "2b", 0, 0.6752, 0.5], ["Te", "2b", 0, 0.3368, 0.5], ["O", "4c", 0.1093, 0.5137, 0.6859], ["O", "4c", 0.1839, 0.2059, 0.7041], ["O", "4c", 0.1936, 0.8169, 0.6758]], "relaxed_in": "r²SCAN", "starting_structure": "a calculated one from the Alexandria database", "slab": {"atoms": 90, "thickness_A": 17.6, "surface_cell": {"a": 7.79, "b": 10.21, "gamma": 106.9}}}, "ground_state": {"method": "r²SCAN", "program": "dft", "energy_above_hull_meV_per_atom": 0, "magnetic_order": "antiferromagnetic"}, "notes_on_the_results": {"notes": ["Those differ slightly, which adds to the error of any difference between the runs, and can by itself fail a check.", "Once relaxed, the slab seems to have an electric field inside, which tilts its levels from one face to the other. So its levels are unreliable, and aren't given as values.", "The surface stress isn't converged with thickness: a thinner slab gives 1.1 N/m.", "In r²SCAN+U (U = 2.5 eV on Fe) the crystal has a gap of 0.41 eV. Here it's relaxed and cut without the U, which our slabs keep only for closed shells, or for magnets with a clear gap. The slab's d or f electrons may still have settled in other orbitals than the crystal's, which isn't checked directly.", "Another cut of this face, which the learned potential puts about as low or lower, wasn't calculated to the end or failed a check.", "The remaining notes are on the crystal's structure and ground state.", "The crystal's relaxation began in space group P312 with 9 atoms in the primitive cell, and didn't keep that symmetry.", "Without a U, the gap in r²SCAN of a compound with moments on an open d shell can be several times too narrow."]}, "run_times": {"this_property": ["The learned potential PET-OMat, first guess at the structure, which DFT may not use (18 atoms): 10 s on 4 vCPUs (Intel Xeon).", "The learned potential PET-OMat, screening and relaxations of candidate slabs, 6 runs: from 96 s (at most 96 atoms, 1 face) to 8.9 min (at most 96 atoms, 13 faces) on 16 vCPUs (AMD EPYC), summing to 21 min.", "r²SCAN single point, 32 runs (spin-polarised): from 20 s (18 atoms, 120 k-points) to 14 min (90 atoms, 48 k-points, cell with vacuum) on 16 vCPUs (AMD EPYC), summing to 1.9 h.", "r²SCAN single point (108 atoms, 55 k-points, spin-polarised, cell with vacuum): 15 min on 32 vCPUs (AMD EPYC).", "r²SCAN relaxation in a fixed cell, 7 runs (spin-polarised, cell with vacuum): from 72 s (36 atoms, 15 k-points, 6 steps) to 8.2 min (54 atoms, 56 k-points, 10 steps) on 16 vCPUs (AMD EPYC), summing to 30 min.", "HSE06 single point with band energies (18 atoms, 24 k-points, bands at 3 k-points, spin-polarised): 45 s on 16 vCPUs (AMD EPYC).", "r²SCAN single point with band energies (18 atoms, 24 k-points, bands at 1 k-point, spin-polarised): 24 s on 4 vCPUs (AMD EPYC).", "r²SCAN single point with band energies, 3 runs (spin-polarised): from 17 s (18 atoms, 72 k-points, bands at 1 k-point) to 4.7 min (90 atoms, 12 k-points, bands at 17 k-points, cell with vacuum) on 16 vCPUs (AMD EPYC), summing to 8.8 min.", "HSE06 single point, with its SCF unconverged (36 atoms, 16 k-points, spin-polarised, cell with vacuum): 6.6 min on 16 vCPUs (AMD EPYC).", "HSE06 single point (36 atoms, 16 k-points, spin-polarised, cell with vacuum): 3.0 h on 16 vCPUs (AMD EPYC).", "HSE06 single point, 2 runs (spin-polarised, cell with vacuum): 2.1 min (36 atoms, 8 k-points) and 5.3 min (54 atoms, 6 k-points) on 16 vCPUs (AMD EPYC).", "Together these used 106 vCPU-hours.", "These runs were for 8 cuts of its faces together."]}}